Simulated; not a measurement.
{"formula": "Ta2WSi6", "space_group": "C222", "property": "plasma frequency and Fermi velocity", "method": {"name": "r²SCAN", "program": "The DFT code and BoltzTraP2 26.3.1", "known_error": "In our tests on 28 metals, its plasma frequencies missed the measured ones by 13% in the median and were mostly too high, most of all in the magnets Fe and FeSn, at 1.7 and 2.6 times the measured."}, "notes": ["BoltzTraP2 interpolated the bands from 685 irreducible k-points. The sums over the Fermi surface are at 300 K, without spin–orbit coupling. The plasma frequency is Drude's, unscreened. All electrons are taken to have one mean free path λ, which isn't calculated. Correlations that make electrons heavier are left out."], "values": {"plasma_frequency_eV": 2.86, "rms_fermi_velocity_1e5_m_per_s": 4.19, "resistivity_times_mean_free_path_1e-16_ohm_m2": 28.7, "lowest_plasma_frequency_eV": 2.22, "highest_plasma_frequency_eV": 3.41, "resistivity_times_mean_free_path_along_best_axis_1e-16_ohm_m2": 25.0, "resistivity_times_mean_free_path_along_worst_axis_1e-16_ohm_m2": 36.5}, "structure": {"cell": {"a": 4.706, "b": 8.234, "c": 6.522}, "sites": [["Ta", "4k", 0.25, 0.25, 0.6657], ["W", "2a", 0, 0, 0], ["Si", "4g", 0, 0.3399, 0], ["Si", "8l", 0.2398, 0.4217, 0.3317]], "relaxed_in": "r²SCAN", "starting_structure": "a calculated one, made by putting other elements into a structure from the Materials Project or the Crystallography Open Database and relaxing it with the learned potential PET-OMat"}, "ground_state": {"method": "r²SCAN", "program": "dft", "energy_above_hull_meV_per_atom": 30, "magnetic_order": "none"}, "notes_on_the_results": {"notes": ["The plasma frequency is 3.41 eV along c, 2.82 along a and 2.22 along b, with a root mean square of 2.86. On their own k-mesh, these sums have 0.25 states per eV and atom at the Fermi level.", "The resistivity times λ is 25.0 × 10⁻¹⁶ Ω m² along c, 26.9 along a and 36.5 along b, with a harmonic mean of 28.7."]}, "run_times": {"this_property": ["r²SCAN single point with band energies (9 atoms, 400 k-points, bands at 111 k-points): 25 s on 4 vCPUs (AMD EPYC).", "r²SCAN single point with band energies, 4 runs (9 atoms, 400 k-points): from 12 s (bands at 285 k-points) to 17 s (bands at 685 k-points) on 16 vCPUs (AMD EPYC), summing to 59 s.", "BoltzTraP2, band interpolation and Boltzmann transport, 3 runs (9 atoms, 3 bands): from 5 s (111 irreducible k-points) to 7 s (685 irreducible k-points) on 4 vCPUs (AMD EPYC), summing to 17 s.", "Together these used 19 vCPU-minutes."]}}